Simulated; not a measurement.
{"material": "ZrRh₃ on Ge(110)", "family": "metallic compounds on silicon and germanium", "design": {"semiconductor": "Ge", "face": "(110)", "contact": "ZrRh3"}, "name": "ZrRh₃ on Ge(110)", "semiconductor": "Ge", "semiconductor_face": "(110)", "contact": "ZrRh3", "contact_structure": "relaxed from COD 1539035", "contact_space_group": "Pm-3m", "spin": "none, so any magnetic order is left out", "terminating_element": null, "segregated_element": null, "method": "Periodic cells of alternating semiconductor and contact, each with two interfaces and its own orientation of the contact, which takes the strain. The learned potential PET-MAD chose each cell's endings and arrangement. Our DFT code then relaxed all but the semiconductor's middle in r²SCAN (PAW, 480 eV). A barrier joins r²SCAN's Fermi level to the bulk's HSE06 band edges through the electrostatic potential in that middle, with spin–orbit coupling in the valence edge. It and the interface energy are means of the cell's two interfaces. The interface energy is against the bulk semiconductor and the strained contact, whose strain energy is the learned potential's, at the chemical potentials given, which are in the middle of any range that is left free, and against the pure element for any added atoms. That with no reservoir has each cell at the potentials that favour it least, of those that the two crystals allow. A relaxation has settled once its forces are under 0.12 eV/Å and the next step promises under 0.03 eV, or once they are under 0.35 eV/Å and two steps have gained under 0.03 eV.", "check_against_measurements": {"summary": "This method failed its comparison with measurements on such contacts. Against published barriers of 12 compound contacts on Si and Ge, half of them sputtered nitrides and most with one reading, it was 0.30 eV off (root mean square). The difference between two contacts was 0.36 eV off, which is worse than the 0.26 eV of predicting none, and had the right sign in only 7 of 18 pairs that differ by 0.2 eV or more. Three of the nitrides, including the worst miss, had an amorphous layer at the interface, which the calculation lacks, but it fails without them too. SiGe and interface energies are unchecked. So these values are this method's, and aren't known to be a real contact's.", "properties": {}}, "known_limit": "In the comparison with measurements, six of the seven contacts on Ge whose electron barriers were calculated under 0.35 eV measure 0.49 to 0.60 eV. So a low calculated electron barrier on Ge, or a high one for holes, is probably not a real contact's.", "notes": ["every interface is clean and at 0 K; the search lets the outer 3 to 4 Å of each crystal mix, which for a reactive metal can take up most or all of the contact, as that may be only 11 Å thick", "the search is short and can miss the lowest arrangement, and the barriers have no image lowering or band bending", "the k-mesh is shifted to leave out the zone's centre, so states at a band's very edge aren't sampled; a negative barrier means that the Fermi level lies in the band, and its size is rough", "VASP supplied the band edges' small steps from the k-mesh to the true extrema, and the spin–orbit shift"], "caution": "Some of these results are doubtful; see the notes after them.", "electron_barrier_eV": 0.57, "hole_barrier_eV": 0.08, "hse06_band_gap_eV": 0.65, "interface_energy_J_per_m2": -0.09, "interface_energy_with_no_reservoir_J_per_m2": 0.15, "values_are": "means over the cells", "cells_without_a_result": 0, "barrier_standard_error_eV": 0.08, "barrier_standard_error_is": "from the 0.14 eV by which such a contact's cells usually scatter", "chemical_potentials_against_the_elements_eV": {"Ge": 0.0, "Zr": -1.49, "Rh": -0.5}, "cells": [{"contact_face": "(110)", "contact_strains_percent": [2.1, 2.1], "area_angstrom2": 45.6, "formula": "Ge50Rh32Zr10", "electron_barrier_eV": 0.47, "hole_barrier_eV": 0.18, "interface_energy_J_per_m2": -0.32, "rough_electron_barriers_at_the_semiconductors_upper_and_lower_faces_from_the_field_in_its_middle_eV": [0.54, 0.4], "k_mesh": [4, 4, 1], "largest_force_eV_per_angstrom": 0.094, "relaxation_settled": true, "thickest_mixed_layer_angstrom": 1.9, "contact_atoms": 42, "contact_atoms_over_3.6_angstrom_from_the_semiconductors": 20, "structure_from_the_learned_potential": {"lattice_angstrom": [[4.013, 5.676, 0.0], [-4.013, 5.676, 0.0], [-2.137, -1.334, 38.519]], "species": ["Rh", "Rh", "Rh", "Rh", "Zr", "Zr", "Rh", "Rh", "Ge", "Ge", "Rh", "Rh", "Ge", "Ge", "Ge", "Ge", "Ge", "Ge", "Ge", "Ge", "Ge", "Ge", "Ge", "Ge", "Ge", "Ge", "Ge", "Ge", "Ge", "Ge", "Ge", "Ge", "Ge", "Ge", "Ge", "Ge", "Ge", "Ge", "Ge", "Ge", "Ge", "Ge", "Ge", "Ge", "Ge", "Ge", "Ge", "Ge", "Ge", "Ge", "Ge", "Ge", "Ge", "Ge", "Ge", "Ge", "Rh", "Rh", "Ge", "Ge", "Rh", "Rh", "Ge", "Ge", "Rh", "Rh", "Zr", "Zr", "Rh", "Rh", "Rh", "Rh", "Zr", "Zr", "Rh", "Rh", "Rh", "Rh", "Rh", "Rh", "Zr", "Zr", "Rh", "Rh", "Rh", "Rh", "Rh", "Rh", "Zr", "Zr", "Rh", "Rh"], "cartesian_positions_angstrom": [[0.008, 10.031, -14.412], [0.003, 4.355, -14.411], [0.033, 1.482, -14.373], [-0.02, 7.159, -14.373], [-2.001, 5.785, -13.174], [2.012, 5.768, -13.153], [2.012, 8.533, -13.001], [2.012, 2.947, -12.834], [-0.057, 3.876, -11.954], [0.068, 9.55, -11.956], [0.032, 7.097, -11.569], [-0.024, 1.422, -11.571], [-2.002, 7.735, -10.419], [2.012, 7.356, -10.319], [-3.302, 5.322, -10.051], [-0.709, 5.323, -10.05], [-2.005, 8.567, -8.079], [2.01, 8.423, -8.047], [0.043, 9.901, -7.98], [-0.038, 4.227, -7.98], [-2.007, 7.095, -6.02], [2.007, 7.095, -6.02], [-4.013, 5.676, -6.02], [0.0, 5.676, -6.02], [0.0, 9.932, -4.013], [0.0, 4.257, -4.013], [-2.007, 8.514, -4.013], [-2.007, 2.838, -4.013], [-2.007, 7.095, -2.007], [2.007, 7.095, -2.007], [-4.013, 5.676, -2.007], [0.0, 5.676, -2.007], [0.0, 9.932, 0.0], [0.0, 4.257, 0.0], [-2.007, 8.514, 0.0], [-2.007, 2.838, 0.0], [-2.007, 7.095, 2.007], [2.007, 7.095, 2.007], [-4.013, 5.676, 2.007], [0.0, 5.676, 2.007], [0.0, 9.932, 4.013], [0.0, 4.257, 4.013], [-2.007, 8.514, 4.013], [-2.007, 2.838, 4.013], [-2.007, 7.095, 6.02], [2.007, 7.095, 6.02], [-4.013, 5.676, 6.02], [0.0, 5.676, 6.02], [-0.002, 4.184, 7.925], [-0.002, 9.915, 8.003], [1.994, 8.47, 8.071], [-1.999, 8.455, 8.131], [-0.005, 5.306, 10.057], [0.053, 11.334, 10.001], [-2.054, 7.245, 10.396], [2.25, 7.495, 10.383], [2.009, 5.195, 11.498], [0.124, 7.142, 11.573], [-0.154, 3.432, 11.678], [-0.067, 9.509, 11.723], [-2.142, 8.306, 12.691], [-2.165, 3.34, 13.102], [-2.116, 5.988, 13.43], [1.879, 6.534, 13.493], [-0.075, 1.584, 14.449], [-0.189, 7.263, 14.464], [0.013, 4.366, 14.554], [-0.25, 10.069, 14.616], [-2.122, 3.025, 15.859], [-2.131, 8.665, 15.857], [-2.126, 5.793, 15.912], [1.876, 5.825, 15.91], [-0.12, 7.26, 17.25], [-0.127, 1.586, 17.232], [-0.118, 10.096, 17.269], [-0.128, 4.418, 17.252], [-2.127, 2.984, 18.618], [-2.134, 8.665, 18.616], [1.883, 5.831, 18.64], [-2.13, 5.835, 18.64], [-0.127, 4.414, 19.992], [-0.123, 10.086, 19.993], [-0.124, 7.25, 19.999], [-0.123, 1.573, 19.998], [1.887, 5.838, 21.374], [-2.134, 5.837, 21.373], [-2.135, 8.666, 21.362], [-2.125, 2.989, 21.365], [-0.125, 1.573, 22.746], [-0.126, 7.245, 22.737], [-0.124, 4.415, 22.736], [-0.124, 10.082, 22.727]]}, "structure_relaxed_in_r2scan": {"lattice_angstrom": [[4.013, 5.676, 0.0], [-4.013, 5.676, 0.0], [-2.14, -1.302, 38.495]], "species": ["Rh", "Rh", "Rh", "Rh", "Zr", "Zr", "Rh", "Rh", "Ge", "Ge", "Rh", "Rh", "Ge", "Ge", "Ge", "Ge", "Ge", "Ge", "Ge", "Ge", "Ge", "Ge", "Ge", "Ge", "Ge", "Ge", "Ge", "Ge", "Ge", "Ge", "Ge", "Ge", "Ge", "Ge", "Ge", "Ge", "Ge", "Ge", "Ge", "Ge", "Ge", "Ge", "Ge", "Ge", "Ge", "Ge", "Ge", "Ge", "Ge", "Ge", "Ge", "Ge", "Ge", "Ge", "Ge", "Ge", "Rh", "Rh", "Ge", "Ge", "Rh", "Rh", "Ge", "Ge", "Rh", "Rh", "Zr", "Zr", "Rh", "Rh", "Rh", "Rh", "Zr", "Zr", "Rh", "Rh", "Rh", "Rh", "Rh", "Rh", "Zr", "Zr", "Rh", "Rh", "Rh", "Rh", "Rh", "Rh", "Zr", "Zr", "Rh", "Rh"], "cartesian_positions_angstrom": [[0.007, 10.012, -14.378], [0.0, 4.338, -14.38], [0.022, 1.494, -14.345], [-0.013, 7.166, -14.344], [-2.005, 5.785, -13.169], [2.014, 5.775, -13.132], [2.011, 8.518, -12.986], [2.012, 2.926, -12.833], [-0.054, 3.884, -11.945], [0.065, 9.553, -11.943], [0.037, 7.111, -11.547], [-0.028, 1.444, -11.545], [-2.001, 7.746, -10.409], [2.01, 7.328, -10.303], [-3.304, 5.348, -10.036], [-0.707, 5.347, -10.033], [-2.004, 8.57, -8.071], [2.009, 8.443, -8.027], [0.042, 9.912, -7.973], [-0.037, 4.234, -7.972], [-2.007, 7.095, -6.02], [2.007, 7.095, -6.02], [-4.013, 5.676, -6.02], [0.0, 5.676, -6.02], [0.0, 9.932, -4.013], [0.0, 4.257, -4.013], [-2.007, 8.514, -4.013], [-2.007, 2.838, -4.013], [-2.007, 7.095, -2.007], [2.007, 7.095, -2.007], [-4.013, 5.676, -2.007], [0.0, 5.676, -2.007], [0.0, 9.932, 0.0], [0.0, 4.257, 0.0], [-2.007, 8.514, 0.0], [-2.007, 2.838, 0.0], [-2.007, 7.095, 2.007], [2.007, 7.095, 2.007], [-4.013, 5.676, 2.007], [0.0, 5.676, 2.007], [0.0, 9.932, 4.013], [0.0, 4.257, 4.013], [-2.007, 8.514, 4.013], [-2.007, 2.838, 4.013], [-2.007, 7.095, 6.02], [2.007, 7.095, 6.02], [-4.013, 5.676, 6.02], [0.0, 5.676, 6.02], [0.008, 4.205, 7.938], [-0.023, 9.916, 7.983], [1.994, 8.5, 8.042], [-2.004, 8.445, 8.118], [-0.055, 5.355, 10.077], [0.058, 11.326, 9.981], [-1.997, 7.214, 10.36], [2.359, 7.483, 10.313], [1.832, 5.009, 11.582], [0.262, 7.214, 11.539], [-0.15, 3.344, 11.787], [-0.033, 9.585, 11.724], [-2.057, 8.197, 12.618], [-2.194, 3.326, 13.146], [-2.136, 5.949, 13.463], [1.871, 6.499, 13.456], [-0.092, 1.597, 14.395], [-0.19, 7.239, 14.447], [0.022, 4.355, 14.569], [-0.278, 10.048, 14.62], [-2.136, 3.005, 15.845], [-2.136, 8.617, 15.868], [-2.143, 5.791, 15.922], [1.877, 5.842, 15.887], [-0.13, 7.258, 17.265], [-0.136, 1.582, 17.242], [-0.13, 10.1, 17.254], [-0.136, 4.418, 17.238], [-2.133, 2.983, 18.62], [-2.139, 8.688, 18.623], [1.875, 5.834, 18.634], [-2.136, 5.811, 18.643], [-0.127, 4.409, 19.988], [-0.132, 10.086, 19.995], [-0.134, 7.245, 19.993], [-0.125, 1.569, 19.996], [1.877, 5.823, 21.363], [-2.134, 5.829, 21.362], [-2.144, 8.675, 21.344], [-2.134, 3.012, 21.344], [-0.132, 1.586, 22.726], [-0.126, 7.258, 22.711], [-0.127, 4.421, 22.745], [-0.131, 10.09, 22.738]]}}, {"contact_face": "(110)", "contact_strains_percent": [2.1, 2.1], "area_angstrom2": 68.3, "formula": "Ge80Rh50Zr18", "electron_barrier_eV": 0.67, "hole_barrier_eV": -0.01, "interface_energy_J_per_m2": -0.07, "rough_electron_barriers_at_the_semiconductors_upper_and_lower_faces_from_the_field_in_its_middle_eV": [0.87, 0.46], "k_mesh": [4, 4, 1], "largest_force_eV_per_angstrom": 0.07, "relaxation_settled": true, "thickest_mixed_layer_angstrom": 2.4, "contact_atoms": 68, "contact_atoms_over_3.6_angstrom_from_the_semiconductors": 39, "structure_from_the_learned_potential": {"lattice_angstrom": [[4.013, 5.676, 0.0], [-8.027, 5.676, 0.0], [-1.673, 3.685, 41.681]], "species": ["Zr", "Rh", "Zr", "Rh", "Zr", "Rh", "Rh", "Rh", "Rh", "Rh", "Rh", "Rh", "Zr", "Zr", "Zr", "Rh", "Rh", "Ge", "Ge", "Ge", "Ge", "Ge", "Rh", "Rh", "Rh", "Ge", "Ge", "Ge", "Ge", "Ge", "Ge", "Ge", "Ge", "Ge", "Ge", "Ge", "Ge", "Ge", "Ge", "Ge", "Ge", "Ge", "Ge", "Ge", "Ge", "Ge", "Ge", "Ge", "Ge", "Ge", "Ge", "Ge", "Ge", "Ge", "Ge", "Ge", "Ge", "Ge", "Ge", "Ge", "Ge", "Ge", "Ge", "Ge", "Ge", "Ge", "Ge", "Ge", "Ge", "Ge", "Ge", "Ge", "Ge", "Ge", "Ge", "Ge", "Ge", "Ge", "Ge", "Ge", "Ge", "Ge", "Ge", "Ge", "Ge", "Ge", "Ge", "Ge", "Ge", "Ge", "Ge", "Ge", "Ge", "Ge", "Ge", "Rh", "Rh", "Ge", "Ge", "Ge", "Ge", "Rh", "Zr", "Zr", "Zr", "Ge", "Rh", "Rh", "Rh", "Rh", "Rh", "Rh", "Rh", "Rh", "Zr", "Rh", "Zr", "Zr", "Rh", "Rh", "Rh", "Rh", "Rh", "Rh", "Zr", "Zr", "Zr", "Rh", "Rh", "Rh", "Rh", "Rh", "Rh", "Rh", "Rh", "Rh", "Zr", "Zr", "Zr", "Rh", "Rh", "Rh", "Rh", "Rh", "Rh", "Rh", "Rh", "Rh"], "cartesian_positions_angstrom": [[2.038, 5.73, -16.253], [-0.609, 4.746, -16.266], [-4.648, 7.612, -16.218], [-2.001, 8.536, -16.255], [-3.315, 3.813, -16.227], [0.71, 1.014, -16.216], [0.009, 7.142, -14.926], [-2.528, 6.171, -14.915], [-5.418, 5.185, -14.89], [-3.986, 10.033, -14.854], [-1.298, 2.413, -14.844], [1.377, 3.378, -14.823], [-0.619, 4.704, -13.612], [-2.123, 8.538, -13.6], [-7.209, 6.795, -13.577], [2.044, 5.746, -13.436], [-3.344, 3.836, -13.224], [-4.138, 6.222, -13.195], [0.134, 7.211, -12.505], [-4.176, 10.089, -12.309], [-1.514, 2.345, -12.253], [1.456, 3.544, -12.04], [-5.758, 4.936, -11.704], [-1.972, 6.197, -11.649], [-4.53, 7.773, -11.467], [-2.234, 8.384, -10.591], [0.045, 5.252, -10.412], [-3.798, 5.315, -10.311], [1.98, 6.946, -10.055], [-3.942, 11.273, -10.0], [-6.007, 6.997, -9.809], [-0.055, 4.249, -8.088], [-1.971, 8.534, -8.083], [-2.033, 2.781, -8.058], [-3.985, 4.289, -8.047], [-3.983, 9.904, -7.968], [1.994, 2.887, -7.94], [-2.007, 7.095, -6.02], [-6.02, 7.095, -6.02], [2.007, 7.095, -6.02], [-4.013, 5.676, -6.02], [-8.027, 5.676, -6.02], [0.0, 5.676, -6.02], [-4.013, 4.257, -4.013], [-4.013, 9.932, -4.013], [0.0, 4.257, -4.013], [-2.007, 8.514, -4.013], [-6.02, 8.514, -4.013], [-2.007, 2.838, -4.013], [-2.007, 7.095, -2.007], [-6.02, 7.095, -2.007], [2.007, 7.095, -2.007], [-4.013, 5.676, -2.007], [-8.027, 5.676, -2.007], [0.0, 5.676, -2.007], [-4.013, 4.257, 0.0], [-4.013, 9.932, 0.0], [0.0, 4.257, 0.0], [-2.007, 8.514, 0.0], [-6.02, 8.514, 0.0], [-2.007, 2.838, 0.0], [-2.007, 7.095, 2.007], [-6.02, 7.095, 2.007], [2.007, 7.095, 2.007], [-4.013, 5.676, 2.007], [-8.027, 5.676, 2.007], [0.0, 5.676, 2.007], [-4.013, 4.257, 4.013], [-4.013, 9.932, 4.013], [0.0, 4.257, 4.013], [-2.007, 8.514, 4.013], [-6.02, 8.514, 4.013], [-2.007, 2.838, 4.013], [-2.007, 7.095, 6.02], [-6.02, 7.095, 6.02], [2.007, 7.095, 6.02], [-4.013, 5.676, 6.02], [-8.027, 5.676, 6.02], [0.0, 5.676, 6.02], [-4.004, 4.222, 7.982], [-0.012, 4.229, 8.015], [-6.007, 8.513, 8.031], [-2.02, 8.512, 8.035], [-4.013, 9.965, 8.04], [-2.009, 2.763, 8.128], [-3.962, 5.686, 9.922], [-0.036, 5.691, 9.962], [-0.013, 0.04, 10.048], [-5.995, 7.095, 10.057], [-1.994, 7.181, 10.114], [-2.039, 1.461, 10.327], [-4.0, 4.053, 11.758], [-0.202, 4.112, 11.867], [-3.778, 9.8, 11.901], [1.993, 2.91, 12.035], [-1.93, 8.23, 12.32], [-2.026, 2.539, 12.565], [-0.113, 6.874, 13.191], [-2.82, 6.068, 13.217], [-7.258, 5.405, 14.012], [-0.049, 2.196, 14.011], [-0.917, 4.71, 14.193], [-5.147, 7.454, 14.489], [1.884, 5.544, 14.523], [-3.685, 3.768, 14.546], [-2.339, 8.441, 14.726], [-3.048, 6.128, 15.778], [-0.28, 7.058, 15.78], [-1.725, 2.315, 15.775], [-4.313, 9.761, 15.84], [-5.637, 5.109, 15.851], [1.094, 3.302, 15.848], [1.726, 5.642, 17.151], [-5.003, 7.47, 17.19], [-0.982, 4.694, 17.177], [-3.652, 3.726, 17.218], [0.357, 0.89, 17.189], [-2.287, 8.422, 17.444], [-1.614, 2.318, 18.54], [-2.977, 6.063, 18.586], [-4.322, 9.881, 18.582], [1.024, 3.259, 18.566], [-0.275, 7.01, 18.586], [-5.665, 5.146, 18.595], [-3.636, 3.714, 19.963], [-4.992, 7.515, 19.956], [1.712, 5.617, 19.958], [-0.963, 4.663, 19.942], [-2.307, 8.448, 20.023], [0.367, 0.891, 19.925], [-0.294, 7.015, 21.338], [-5.65, 5.153, 21.324], [1.038, 3.255, 21.323], [-1.64, 2.299, 21.314], [-2.976, 6.076, 21.336], [-4.317, 9.881, 21.333], [-2.306, 8.447, 22.707], [0.362, 0.896, 22.68], [-0.971, 4.661, 22.69], [-3.648, 3.714, 22.691], [-4.984, 7.509, 22.697], [1.711, 5.613, 22.719], [-2.982, 6.082, 24.079], [-4.326, 9.856, 24.068], [-1.649, 2.306, 24.076], [-0.279, 7.023, 24.09], [-5.653, 5.151, 24.039], [1.048, 3.255, 24.08]]}, "structure_relaxed_in_r2scan": {"lattice_angstrom": [[4.013, 5.676, 0.0], [-8.027, 5.676, 0.0], [-1.667, 3.679, 41.661]], "species": ["Zr", "Rh", "Zr", "Rh", "Zr", "Rh", "Rh", "Rh", "Rh", "Rh", "Rh", "Rh", "Zr", "Zr", "Zr", "Rh", "Rh", "Ge", "Ge", "Ge", "Ge", "Ge", "Rh", "Rh", "Rh", "Ge", "Ge", "Ge", "Ge", "Ge", "Ge", "Ge", "Ge", "Ge", "Ge", "Ge", "Ge", "Ge", "Ge", "Ge", "Ge", "Ge", "Ge", "Ge", "Ge", "Ge", "Ge", "Ge", "Ge", "Ge", "Ge", "Ge", "Ge", "Ge", "Ge", "Ge", "Ge", "Ge", "Ge", "Ge", "Ge", "Ge", "Ge", "Ge", "Ge", "Ge", "Ge", "Ge", "Ge", "Ge", "Ge", "Ge", "Ge", "Ge", "Ge", "Ge", "Ge", "Ge", "Ge", "Ge", "Ge", "Ge", "Ge", "Ge", "Ge", "Ge", "Ge", "Ge", "Ge", "Ge", "Ge", "Ge", "Ge", "Ge", "Ge", "Rh", "Rh", "Ge", "Ge", "Ge", "Ge", "Rh", "Zr", "Zr", "Zr", "Ge", "Rh", "Rh", "Rh", "Rh", "Rh", "Rh", "Rh", "Rh", "Zr", "Rh", "Zr", "Zr", "Rh", "Rh", "Rh", "Rh", "Rh", "Rh", "Zr", "Zr", "Zr", "Rh", "Rh", "Rh", "Rh", "Rh", "Rh", "Rh", "Rh", "Rh", "Zr", "Zr", "Zr", "Rh", "Rh", "Rh", "Rh", "Rh", "Rh", "Rh", "Rh", "Rh"], "cartesian_positions_angstrom": [[2.041, 5.72, -16.269], [-0.613, 4.751, -16.229], [-4.65, 7.607, -16.226], [-1.997, 8.539, -16.222], [-3.319, 3.826, -16.234], [0.701, 1.013, -16.176], [0.013, 7.13, -14.927], [-2.539, 6.158, -14.889], [-5.41, 5.179, -14.854], [-3.968, 10.038, -14.833], [-1.334, 2.384, -14.837], [1.387, 3.387, -14.809], [-0.621, 4.676, -13.596], [-2.114, 8.516, -13.572], [-7.227, 6.824, -13.559], [2.022, 5.73, -13.432], [-3.346, 3.818, -13.271], [-4.13, 6.209, -13.161], [0.14, 7.193, -12.52], [-4.203, 10.062, -12.337], [-1.54, 2.317, -12.233], [1.464, 3.55, -11.99], [-5.768, 4.934, -11.706], [-1.952, 6.208, -11.65], [-4.445, 7.758, -11.399], [-2.157, 8.383, -10.565], [0.042, 5.259, -10.394], [-3.823, 5.38, -10.288], [1.965, 6.933, -10.035], [-3.958, 11.264, -10.017], [-6.077, 7.052, -9.865], [-0.064, 4.262, -8.082], [-1.952, 8.543, -8.063], [-2.025, 2.776, -8.043], [-3.973, 4.294, -8.032], [-3.969, 9.908, -7.973], [1.993, 2.904, -7.939], [-2.007, 7.095, -6.02], [-6.02, 7.095, -6.02], [2.007, 7.095, -6.02], [-4.013, 5.676, -6.02], [-8.027, 5.676, -6.02], [0.0, 5.676, -6.02], [-4.013, 4.257, -4.013], [-4.013, 9.932, -4.013], [0.0, 4.257, -4.013], [-2.007, 8.514, -4.013], [-6.02, 8.514, -4.013], [-2.007, 2.838, -4.013], [-2.007, 7.095, -2.007], [-6.02, 7.095, -2.007], [2.007, 7.095, -2.007], [-4.013, 5.676, -2.007], [-8.027, 5.676, -2.007], [0.0, 5.676, -2.007], [-4.013, 4.257, 0.0], [-4.013, 9.932, 0.0], [0.0, 4.257, 0.0], [-2.007, 8.514, 0.0], [-6.02, 8.514, 0.0], [-2.007, 2.838, 0.0], [-2.007, 7.095, 2.007], [-6.02, 7.095, 2.007], [2.007, 7.095, 2.007], [-4.013, 5.676, 2.007], [-8.027, 5.676, 2.007], [0.0, 5.676, 2.007], [-4.013, 4.257, 4.013], [-4.013, 9.932, 4.013], [0.0, 4.257, 4.013], [-2.007, 8.514, 4.013], [-6.02, 8.514, 4.013], [-2.007, 2.838, 4.013], [-2.007, 7.095, 6.02], [-6.02, 7.095, 6.02], [2.007, 7.095, 6.02], [-4.013, 5.676, 6.02], [-8.027, 5.676, 6.02], [0.0, 5.676, 6.02], [-3.998, 4.222, 7.967], [-0.013, 4.221, 8.005], [-6.005, 8.52, 8.026], [-2.014, 8.525, 8.02], [-4.012, 9.962, 8.026], [-2.01, 2.771, 8.114], [-3.94, 5.695, 9.907], [-0.046, 5.698, 9.954], [-0.028, 0.05, 10.042], [-5.992, 7.095, 10.047], [-1.994, 7.215, 10.092], [-2.059, 1.478, 10.309], [-4.0, 4.058, 11.73], [-0.205, 4.117, 11.871], [-3.737, 9.799, 11.88], [1.996, 2.929, 12.028], [-1.889, 8.248, 12.307], [-2.015, 2.516, 12.581], [-0.108, 6.841, 13.195], [-2.81, 6.082, 13.219], [-7.267, 5.374, 14.012], [-0.005, 2.209, 14.003], [-0.944, 4.704, 14.222], [-5.137, 7.472, 14.508], [1.889, 5.571, 14.555], [-3.718, 3.759, 14.51], [-2.336, 8.406, 14.727], [-3.046, 6.101, 15.779], [-0.277, 7.039, 15.779], [-1.716, 2.35, 15.747], [-4.307, 9.754, 15.85], [-5.65, 5.094, 15.841], [1.078, 3.311, 15.852], [1.729, 5.636, 17.153], [-5.01, 7.457, 17.17], [-0.994, 4.695, 17.204], [-3.667, 3.714, 17.192], [0.353, 0.893, 17.234], [-2.296, 8.401, 17.461], [-1.623, 2.314, 18.537], [-2.979, 6.042, 18.597], [-4.318, 9.874, 18.596], [1.032, 3.257, 18.574], [-0.274, 7.001, 18.586], [-5.668, 5.145, 18.592], [-3.642, 3.701, 19.959], [-4.994, 7.512, 19.958], [1.715, 5.614, 19.972], [-0.963, 4.658, 19.95], [-2.312, 8.447, 20.028], [0.369, 0.885, 19.931], [-0.297, 7.01, 21.334], [-5.652, 5.152, 21.322], [1.032, 3.251, 21.326], [-1.64, 2.304, 21.31], [-2.981, 6.068, 21.336], [-4.318, 9.876, 21.335], [-2.309, 8.432, 22.708], [0.357, 0.898, 22.679], [-0.968, 4.662, 22.692], [-3.644, 3.698, 22.688], [-4.992, 7.507, 22.695], [1.712, 5.609, 22.72], [-2.986, 6.083, 24.067], [-4.321, 9.863, 24.061], [-1.651, 2.298, 24.066], [-0.283, 7.014, 24.088], [-5.652, 5.14, 24.019], [1.043, 3.254, 24.081]]}}, {"contact_face": "(100)", "contact_strains_percent": [2.1, -3.7], "area_angstrom2": 91.1, "formula": "Ge106Rh64Zr19", "electron_barrier_eV": 0.57, "hole_barrier_eV": 0.08, "interface_energy_J_per_m2": 0.12, "depth_of_the_deepest_atom_whose_bonding_differs_from_the_bulks_angstrom": 4.2, "k_mesh": [4, 2, 1], "largest_force_eV_per_angstrom": 0.077, "relaxation_settled": true, "thickest_mixed_layer_angstrom": 3.9, "contact_atoms": 83, "contact_atoms_over_3.6_angstrom_from_the_semiconductors": 37, "structure_from_the_learned_potential": {"lattice_angstrom": [[8.027, 0.0, 0.0], [0.0, 11.351, 0.0], [-1.666, -2.747, 39.709]], "species": ["Rh", "Zr", "Zr", "Zr", "Rh", "Rh", "Zr", "Rh", "Rh", "Rh", "Zr", "Zr", "Ge", "Rh", "Rh", "Rh", "Ge", "Rh", "Rh", "Rh", "Rh", "Rh", "Rh", "Rh", "Ge", "Ge", "Ge", "Ge", "Ge", "Ge", "Ge", "Ge", "Rh", "Ge", "Ge", "Ge", "Ge", "Ge", "Ge", "Ge", "Ge", "Ge", "Ge", "Ge", "Ge", "Ge", "Ge", "Ge", "Ge", "Ge", "Ge", "Ge", "Ge", "Ge", "Ge", "Ge", "Ge", "Ge", "Ge", "Ge", "Ge", "Ge", "Ge", "Ge", "Ge", "Ge", "Ge", "Ge", "Ge", "Ge", "Ge", "Ge", "Ge", "Ge", "Ge", "Ge", "Ge", "Ge", "Ge", "Ge", "Ge", "Ge", "Ge", "Ge", "Ge", "Ge", "Ge", "Ge", "Ge", "Ge", "Ge", "Ge", "Ge", "Ge", "Ge", "Ge", "Ge", "Ge", "Ge", "Ge", "Ge", "Ge", "Ge", "Ge", "Ge", "Ge", "Ge", "Ge", "Ge", "Ge", "Ge", "Ge", "Ge", "Ge", "Ge", "Ge", "Ge", "Ge", "Rh", "Ge", "Zr", "Ge", "Ge", "Ge", "Ge", "Rh", "Ge", "Ge", "Ge", "Rh", "Rh", "Rh", "Rh", "Rh", "Rh", "Rh", "Rh", "Rh", "Ge", "Ge", "Ge", "Zr", "Rh", "Rh", "Rh", "Rh", "Zr", "Zr", "Zr", "Rh", "Rh", "Zr", "Zr", "Rh", "Rh", "Rh", "Rh", "Rh", "Rh", "Rh", "Rh", "Rh", "Rh", "Rh", "Rh", "Zr", "Zr", "Zr", "Zr", "Zr", "Zr", "Rh", "Rh", "Rh", "Rh", "Rh", "Rh", "Rh", "Rh", "Rh", "Rh", "Rh", "Rh", "Rh", "Rh", "Rh", "Rh", "Rh", "Rh"], "cartesian_positions_angstrom": [[7.828, 7.781, -16.156], [1.662, 5.843, -16.101], [5.904, 5.834, -16.113], [5.821, 9.745, -16.09], [3.913, 7.65, -15.984], [3.807, 4.005, -15.926], [1.849, 9.622, -15.941], [3.811, 0.227, -15.873], [7.851, 0.223, -15.865], [7.806, 3.954, -15.842], [5.812, 2.1, -15.835], [1.812, 2.11, -15.836], [3.722, 5.822, -14.163], [1.886, 7.563, -14.022], [7.791, 9.374, -14.024], [3.853, 9.495, -13.966], [5.746, 7.934, -13.966], [7.565, 6.292, -13.896], [5.845, 0.145, -13.824], [1.815, 0.135, -13.82], [1.818, 4.197, -13.76], [5.754, 4.154, -13.749], [3.813, 2.121, -13.652], [7.828, 2.162, -13.652], [7.846, 11.167, -12.463], [3.84, 11.246, -12.414], [7.825, 4.455, -12.4], [1.783, 2.122, -12.295], [5.847, 2.136, -12.282], [3.731, 4.161, -12.143], [0.193, 7.943, -12.13], [3.345, 7.969, -12.126], [5.198, 6.363, -12.114], [6.428, 7.292, -10.281], [3.975, 5.576, -10.102], [1.997, 7.057, -10.11], [0.036, 5.468, -10.084], [7.93, 0.072, -9.99], [3.908, 0.1, -9.964], [1.894, 1.493, -9.908], [5.928, 1.477, -9.908], [6.027, 8.47, -8.111], [1.977, 8.466, -8.074], [3.992, 9.884, -8.065], [8.006, 9.914, -8.041], [4.051, 4.286, -8.022], [8.039, 4.256, -7.987], [6.029, 2.888, -7.962], [2.022, 2.906, -7.958], [6.02, 7.095, -6.02], [6.02, 1.419, -6.02], [2.007, 7.095, -6.02], [2.007, 1.419, -6.02], [0.0, 0.0, -6.02], [0.0, 5.676, -6.02], [4.013, 0.0, -6.02], [4.013, 5.676, -6.02], [0.0, 9.932, -4.013], [0.0, 4.257, -4.013], [4.013, 9.932, -4.013], [4.013, 4.257, -4.013], [2.007, 2.838, -4.013], [2.007, 8.514, -4.013], [6.02, 2.838, -4.013], [6.02, 8.514, -4.013], [2.007, 1.419, -2.007], [2.007, 7.095, -2.007], [6.02, 1.419, -2.007], [6.02, 7.095, -2.007], [4.013, 5.676, -2.007], [4.013, 0.0, -2.007], [0.0, 5.676, -2.007], [0.0, 0.0, -2.007], [4.013, 4.257, 0.0], [4.013, 9.932, 0.0], [0.0, 4.257, 0.0], [0.0, 9.932, 0.0], [6.02, 8.514, 0.0], [6.02, 2.838, 0.0], [2.007, 8.514, 0.0], [2.007, 2.838, 0.0], [6.02, 7.095, 2.007], [6.02, 1.419, 2.007], [2.007, 7.095, 2.007], [2.007, 1.419, 2.007], [0.0, 0.0, 2.007], [0.0, 5.676, 2.007], [4.013, 0.0, 2.007], [4.013, 5.676, 2.007], [0.0, 9.932, 4.013], [0.0, 4.257, 4.013], [4.013, 9.932, 4.013], [4.013, 4.257, 4.013], [2.007, 2.838, 4.013], [2.007, 8.514, 4.013], [6.02, 2.838, 4.013], [6.02, 8.514, 4.013], [2.007, 1.419, 6.02], [2.007, 7.095, 6.02], [6.02, 1.419, 6.02], [6.02, 7.095, 6.02], [4.013, 5.676, 6.02], [4.013, 0.0, 6.02], [0.0, 5.676, 6.02], [0.0, 0.0, 6.02], [3.999, 9.621, 7.784], [8.015, 9.762, 7.923], [6.033, 2.945, 8.045], [2.026, 2.974, 8.044], [4.048, 4.426, 8.14], [8.03, 4.423, 8.094], [1.884, 8.176, 8.234], [6.092, 8.208, 8.283], [4.024, 11.268, 9.6], [8.115, 6.589, 9.422], [8.062, 11.266, 9.794], [2.031, 1.326, 9.862], [6.051, 1.296, 9.864], [3.932, 8.45, 10.02], [4.121, 5.96, 10.181], [6.166, 8.318, 11.623], [6.098, 5.168, 11.585], [2.243, 5.114, 11.61], [4.094, 10.417, 11.925], [2.135, 8.256, 11.888], [0.179, 6.472, 11.792], [0.094, 10.633, 12.191], [2.126, 1.591, 12.315], [6.093, 1.581, 12.315], [2.215, 10.633, 13.446], [6.011, 10.605, 13.445], [6.145, 3.617, 13.554], [2.151, 3.616, 13.585], [0.101, 1.331, 13.633], [0.158, 8.633, 13.557], [4.117, 1.323, 13.671], [6.035, 6.676, 13.665], [2.258, 6.629, 13.731], [4.16, 5.015, 13.814], [4.227, 8.558, 13.886], [0.128, 5.072, 13.869], [0.13, 10.667, 15.608], [6.169, 1.247, 15.676], [2.112, 1.246, 15.674], [6.103, 8.793, 15.697], [2.256, 8.795, 15.67], [0.151, 7.006, 15.892], [4.152, 3.06, 15.838], [4.148, 10.791, 15.769], [2.119, 5.003, 15.945], [6.198, 5.013, 15.921], [0.131, 3.068, 15.874], [4.161, 6.83, 16.045], [4.153, 1.216, 17.77], [4.162, 8.848, 17.769], [4.161, 4.964, 17.849], [0.141, 1.165, 17.744], [0.151, 8.866, 17.739], [0.144, 5.021, 17.818], [6.169, 10.698, 17.683], [6.187, 6.943, 17.831], [6.173, 3.079, 17.806], [2.145, 10.693, 17.686], [2.137, 6.946, 17.829], [2.136, 3.073, 17.801], [4.152, 10.691, 19.753], [4.159, 6.947, 19.78], [4.139, 3.081, 19.783], [0.144, 10.682, 19.788], [0.146, 6.951, 19.783], [0.151, 3.086, 19.756], [6.166, 1.169, 19.755], [6.169, 8.866, 19.766], [6.174, 5.016, 19.772], [2.14, 1.172, 19.764], [2.148, 8.85, 19.776], [2.142, 5.015, 19.773], [4.154, 1.164, 21.758], [4.159, 8.869, 21.764], [4.151, 5.023, 21.698], [0.141, 1.18, 21.762], [0.15, 8.832, 21.807], [0.16, 5.02, 21.724], [6.172, 10.69, 21.836], [6.181, 6.963, 21.727], [6.153, 3.074, 21.685], [2.142, 10.686, 21.824], [2.146, 6.923, 21.763], [2.147, 3.092, 21.718]]}, "structure_relaxed_in_r2scan": {"lattice_angstrom": [[8.027, 0.0, 0.0], [0.0, 11.351, 0.0], [-1.659, -2.735, 39.68]], "species": ["Rh", "Zr", "Zr", "Zr", "Rh", "Rh", "Zr", "Rh", "Rh", "Rh", "Zr", "Zr", "Ge", "Rh", "Rh", "Rh", "Ge", "Rh", "Rh", "Rh", "Rh", "Rh", "Rh", "Rh", "Ge", "Ge", "Ge", "Ge", "Ge", "Ge", "Ge", "Ge", "Rh", "Ge", "Ge", "Ge", "Ge", "Ge", "Ge", "Ge", "Ge", "Ge", "Ge", "Ge", "Ge", "Ge", "Ge", "Ge", "Ge", "Ge", "Ge", "Ge", "Ge", "Ge", "Ge", "Ge", "Ge", "Ge", "Ge", "Ge", "Ge", "Ge", "Ge", "Ge", "Ge", "Ge", "Ge", "Ge", "Ge", "Ge", "Ge", "Ge", "Ge", "Ge", "Ge", "Ge", "Ge", "Ge", "Ge", "Ge", "Ge", "Ge", "Ge", "Ge", "Ge", "Ge", "Ge", "Ge", "Ge", "Ge", "Ge", "Ge", "Ge", "Ge", "Ge", "Ge", "Ge", "Ge", "Ge", "Ge", "Ge", "Ge", "Ge", "Ge", "Ge", "Ge", "Ge", "Ge", "Ge", "Ge", "Ge", "Ge", "Ge", "Ge", "Ge", "Ge", "Ge", "Ge", "Rh", "Ge", "Zr", "Ge", "Ge", "Ge", "Ge", "Rh", "Ge", "Ge", "Ge", "Rh", "Rh", "Rh", "Rh", "Rh", "Rh", "Rh", "Rh", "Rh", "Ge", "Ge", "Ge", "Zr", "Rh", "Rh", "Rh", "Rh", "Zr", "Zr", "Zr", "Rh", "Rh", "Zr", "Zr", "Rh", "Rh", "Rh", "Rh", "Rh", "Rh", "Rh", "Rh", "Rh", "Rh", "Rh", "Rh", "Zr", "Zr", "Zr", "Zr", "Zr", "Zr", "Rh", "Rh", "Rh", "Rh", "Rh", "Rh", "Rh", "Rh", "Rh", "Rh", "Rh", "Rh", "Rh", "Rh", "Rh", "Rh", "Rh", "Rh"], "cartesian_positions_angstrom": [[7.814, 7.768, -16.149], [1.669, 5.842, -16.102], [5.887, 5.837, -16.107], [5.818, 9.732, -16.076], [3.878, 7.652, -15.997], [3.8, 3.996, -15.917], [1.854, 9.594, -15.909], [3.81, 0.2, -15.867], [7.843, 0.211, -15.864], [7.808, 3.978, -15.823], [5.804, 2.09, -15.844], [1.807, 2.106, -15.852], [3.714, 5.816, -14.153], [1.884, 7.552, -13.994], [7.794, 9.427, -14.038], [3.865, 9.488, -13.951], [5.77, 7.919, -13.98], [7.566, 6.246, -13.885], [5.838, 0.151, -13.827], [1.816, 0.147, -13.844], [1.807, 4.169, -13.783], [5.772, 4.132, -13.78], [3.804, 2.13, -13.65], [7.824, 2.143, -13.675], [7.842, 11.163, -12.441], [3.839, 11.236, -12.407], [7.838, 4.421, -12.376], [1.767, 2.116, -12.295], [5.849, 2.136, -12.288], [3.72, 4.15, -12.15], [0.148, 7.989, -12.161], [3.409, 7.939, -12.149], [5.246, 6.316, -12.069], [6.467, 7.316, -10.277], [3.971, 5.535, -10.099], [2.016, 7.041, -10.112], [0.045, 5.447, -10.086], [7.919, 0.082, -9.984], [3.895, 0.108, -9.963], [1.884, 1.508, -9.906], [5.914, 1.493, -9.908], [6.033, 8.482, -8.106], [1.976, 8.464, -8.072], [3.989, 9.886, -8.069], [8.011, 9.92, -8.042], [4.05, 4.275, -8.003], [8.032, 4.259, -7.978], [6.028, 2.888, -7.953], [2.014, 2.909, -7.954], [6.02, 7.095, -6.02], [6.02, 1.419, -6.02], [2.007, 7.095, -6.02], [2.007, 1.419, -6.02], [0.0, 0.0, -6.02], [0.0, 5.676, -6.02], [4.013, 0.0, -6.02], [4.013, 5.676, -6.02], [0.0, 9.932, -4.013], [0.0, 4.257, -4.013], [4.013, 9.932, -4.013], [4.013, 4.257, -4.013], [2.007, 2.838, -4.013], [2.007, 8.514, -4.013], [6.02, 2.838, -4.013], [6.02, 8.514, -4.013], [2.007, 1.419, -2.007], [2.007, 7.095, -2.007], [6.02, 1.419, -2.007], [6.02, 7.095, -2.007], [4.013, 5.676, -2.007], [4.013, 0.0, -2.007], [0.0, 5.676, -2.007], [0.0, 0.0, -2.007], [4.013, 4.257, 0.0], [4.013, 9.932, 0.0], [0.0, 4.257, 0.0], [0.0, 9.932, 0.0], [6.02, 8.514, 0.0], [6.02, 2.838, 0.0], [2.007, 8.514, 0.0], [2.007, 2.838, 0.0], [6.02, 7.095, 2.007], [6.02, 1.419, 2.007], [2.007, 7.095, 2.007], [2.007, 1.419, 2.007], [0.0, 0.0, 2.007], [0.0, 5.676, 2.007], [4.013, 0.0, 2.007], [4.013, 5.676, 2.007], [0.0, 9.932, 4.013], [0.0, 4.257, 4.013], [4.013, 9.932, 4.013], [4.013, 4.257, 4.013], [2.007, 2.838, 4.013], [2.007, 8.514, 4.013], [6.02, 2.838, 4.013], [6.02, 8.514, 4.013], [2.007, 1.419, 6.02], [2.007, 7.095, 6.02], [6.02, 1.419, 6.02], [6.02, 7.095, 6.02], [4.013, 5.676, 6.02], [4.013, 0.0, 6.02], [0.0, 5.676, 6.02], [0.0, 0.0, 6.02], [4.023, 9.61, 7.795], [8.034, 9.757, 7.919], [6.025, 2.954, 8.048], [2.042, 2.975, 8.043], [4.049, 4.437, 8.148], [8.04, 4.418, 8.094], [1.86, 8.133, 8.247], [6.126, 8.19, 8.287], [4.023, 11.278, 9.587], [8.158, 6.558, 9.465], [8.062, 11.25, 9.795], [2.03, 1.321, 9.861], [6.057, 1.291, 9.862], [3.895, 8.472, 10.013], [4.127, 5.975, 10.186], [6.2, 8.293, 11.545], [6.095, 5.168, 11.625], [2.276, 5.107, 11.661], [4.104, 10.444, 11.919], [2.141, 8.329, 11.882], [0.189, 6.442, 11.825], [0.095, 10.648, 12.192], [2.137, 1.599, 12.301], [6.099, 1.595, 12.305], [2.218, 10.636, 13.453], [6.01, 10.607, 13.441], [6.139, 3.596, 13.584], [2.158, 3.574, 13.613], [0.107, 1.316, 13.644], [0.163, 8.645, 13.538], [4.126, 1.315, 13.681], [6.014, 6.71, 13.643], [2.299, 6.693, 13.703], [4.151, 5.014, 13.882], [4.234, 8.597, 13.894], [0.138, 5.029, 13.873], [0.132, 10.674, 15.634], [6.163, 1.253, 15.634], [2.106, 1.262, 15.649], [6.111, 8.767, 15.688], [2.219, 8.785, 15.672], [0.152, 6.988, 15.887], [4.148, 3.07, 15.878], [4.138, 10.792, 15.786], [2.14, 5.026, 15.934], [6.166, 5.034, 15.915], [0.121, 3.091, 15.897], [4.148, 6.857, 16.05], [4.151, 1.211, 17.765], [4.16, 8.864, 17.763], [4.157, 4.983, 17.846], [0.136, 1.18, 17.737], [0.148, 8.852, 17.734], [0.138, 5.033, 17.807], [6.173, 10.707, 17.65], [6.184, 6.952, 17.807], [6.162, 3.078, 17.789], [2.133, 10.705, 17.67], [2.131, 6.953, 17.81], [2.132, 3.078, 17.787], [4.151, 10.697, 19.749], [4.162, 6.956, 19.778], [4.138, 3.082, 19.768], [0.141, 10.679, 19.771], [0.143, 6.955, 19.777], [0.147, 3.095, 19.744], [6.164, 1.177, 19.738], [6.164, 8.867, 19.757], [6.17, 5.021, 19.761], [2.131, 1.178, 19.749], [2.151, 8.85, 19.756], [2.14, 5.018, 19.768], [4.144, 1.181, 21.74], [4.159, 8.871, 21.755], [4.143, 5.02, 21.683], [0.146, 1.186, 21.739], [0.142, 8.832, 21.794], [0.156, 5.031, 21.715], [6.165, 10.706, 21.833], [6.185, 6.971, 21.726], [6.154, 3.071, 21.675], [2.142, 10.681, 21.812], [2.14, 6.937, 21.748], [2.142, 3.094, 21.704]]}}], "notes_on_the_results": {"notes": ["at hole barriers under 0.02 eV the Fermi level is inside r²SCAN's own valence band, whose holes may hold the barrier up", "in all of its cells the two crystals have mixed, so the interface isn't abrupt: the barrier there is that of the mixed layer found, and not of the contact's own crystal and face, and the interface energy includes the heat of that reaction, as far as this thin cell and short search let it go", "the search could add or remove atoms at the chemical potentials given, as if from a reservoir, and the interface energy includes what that gained; had the two crystals been their only source, with pure elements left over, the same cells would give 0.15 J/m², or less if those elements reacted in turn"]}, "run_times": ["structure search with the learned potential PET-MAD, 5 runs (92 to 190 atoms): 613 to 1,428 s each on 16 vCPUs (AMD EPYC, Intel Xeon).", "r²SCAN relaxation in our DFT code, 2 runs (92 to 148 atoms): 134 to 210 s each on 16 vCPUs (AMD EPYC).", "r²SCAN single point in our DFT code (92 atoms): 202 s on 16 vCPUs (AMD EPYC).", "r²SCAN single point in our DFT code, 2 runs (148 to 189 atoms): 167 to 172 s each on 60 vCPUs (AMD EPYC).", "r²SCAN relaxation in our DFT code (189 atoms): 197 s on 60 vCPUs (AMD EPYC)."]}